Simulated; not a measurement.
{"property": "capture of carriers at a defect's level", "host": "crystalline InGaZnO₄, with Ga and Zn ordered in rows", "formula": "InGaZnO4", "space_group": "P2/m", "defect": "Mg on a site of Zn next to a vacancy of In", "symbol": "Mg_Zn–v_In", "level": "(-1/-2)", "lies_on": "site 2 of In's 2 kinds (6 O at a mean 2.19 Å in the crystal)", "series": ["Capture at the levels of Mg_Zn–v_In in crystalline InGaZnO₄, with Ga and Zn ordered in rows", "Capture at the (-1/-2) level of Mg_Zn in crystalline InGaZnO₄, with Ga and Zn ordered in rows, alone and with a neighbouring defect", "Capture at the (-1/-2) level of v_In in crystalline InGaZnO₄, with Ga and Zn ordered in rows, alone and with a neighbouring defect"], "method": "Every value is calculated by DFT, and not measured, in our plane-wave PAW DFT code. Each is under its method's name: the screened hybrid HSE06; DD-r²SCAN, which is r²SCAN with a share of 1/ε∞ = 0.247 of unscreened exact exchange; the middle-range hybrid HISS; or plain r²SCAN, whose gap is too narrow. The cell has 168 sites, on r²SCAN's lattice, with one mean-value k-point and smooth cutoffs centred on 510 eV (HSE06 and HISS) and 540 eV (DD-r²SCAN and r²SCAN). Each charge's start came from a search of many sites, shapes and spins in r²SCAN and HSE06, on an earlier build. HSE06 relaxed those starts. To find two states that a downhill path joins, one charge's structure is then given the other charge and relaxed. Each method relaxed both states at those spins, and followed each along the line through the minima, with closed shells kept unpolarised. Lower electronic states were searched for at both minima's structures, and not at the other points. The points take a looser SCF tolerance than the default, which moved a test's energy by under 0.2 meV. Where the carrier leaves its orbital on the defect, the difference of the two curves is extended as a straight line. Levels have Kumagai and Oba's correction (Phys. Rev. B 89, 195205), and count from that method's own band edges. The ions beyond the cell are added, as a second vibration that a point charge displaces, to the relaxation energies, Huang–Rhys factors, light, barriers and cross-sections. Cross-sections follow Alkauskas, Yan and Van de Walle (Phys. Rev. B 90, 075202), on each method's anharmonic curves. All take HSE06's electron–phonon coupling with the bands within 26 meV of the edge, uncorrected for the cell's charge, and a point charge's Sommerfeld factor at HSE06's harmonic mean mass. That analysis is by our own code. There is no spin–orbit coupling, dispersion term, vibrational entropy or narrowing of the gap by vibrations.", "lab_check": {"result": "This kind missed most of the marks that were set before it was compared with measurements. Only its levels passed. The figures are HSE06's, mostly for Si, Ge and GaN, and no gate oxide or silicon nitride was checked.", "levels": "Passed in HSE06 and DD-r²SCAN, and missed in the other two. 55 of 57 were found, and missed by 0.13 eV on average (10% of the gap), and by up to 0.67. DD-r²SCAN's missed by 0.13, HISS's by 0.18 and r²SCAN's by 0.28. Differences within a host missed by 0.14 eV, which is 90% of their mean size, though those over 0.2 eV had the right sign in 93% of pairs. The only three in oxides (Ga₂O₃ and ZnO) were all about 0.4 eV too shallow (34 to 71% of their depth). HSE06's gaps of GaN and AlN are 8% too narrow, and the other hybrids' 5 to 16% too wide. Oxides' gaps may be further off.", "relaxation_energies": "Missed. 20 were too large by 0.17 eV on average (53% of the measured mean), as an offset and not a factor, and the other hybrids' were larger still. In GaN about 0.07 eV of that comes from how the measured ones are defined. Changes within a host were good to 28%, and those over 0.1 eV had the right sign in 96% of pairs. Ten phonon energies were 37% too low, largely as they leave out the ions beyond the cell.", "light": "Missed. All 16 energies were too low, by 0.45 eV on average (17%; DD-r²SCAN's missed by 12% and HISS's by 11%) and by up to 1.3 in ZnO, though changes over 0.2 eV within a host all had the right sign. Ten widths in GaN were within 11% on average, but their order was unreliable.", "cross_sections": "Missed badly. 30 of 44 got a value. The 16 that release under three times their relaxation energy were off by a median factor of 10, and by up to 10⁵. The other 14 were off by a median factor of about 6,000, and by up to 10¹⁰ or more, nearly all too low, as were all 7 at attractive centres.", "barriers": "Missed. The cross-sections' own had a value for only 11, which missed by 0.02 eV on average, or as much as their size. Of the 16 classical barriers on the curves, 8 were under 0.1 eV, and the rest were 0.12 to 2.3 eV. So a high barrier or a small cross-section here doesn't show that the real capture is slow."}, "known_error": "A random sample, of 69 levels of 25 defects, was repeated in HSE06 in a cell about twice as large, at one k-point. In gaps over 2 eV the levels moved by 0.3% of the gap on average, the relaxation energies by 1.5% of their mean and the barriers by 5% of theirs. In narrower gaps those were 1.3%, 7% and 27%, the last mostly in a few cases. Cross-sections typically moved under twofold, but at worst by over 10⁵ (in Ge). By the later, fuller set of those repeats, about one in nine distances between the minima, and one in seven Huang–Rhys factors, moved by 10% or more. Searching 26 crossings in all coordinates changed their barriers by about 20% of their mean, and lowered 5 by over 0.1 eV. In a small cell, VASP's HSE06 repeated 172 sums of the two relaxation energies to 0.3% of their mean in the wider gaps, and to 0.5% in the narrower. In one more it ended in another electronic state, and was 55% higher. A barrier that rests on an extended curve is rough. Searching 61 defects again, with three times the random moves, found a lower state at 7 of their 183 stable charges (4%).", "definitions": "Q is the mass-weighted distance along the straight line from the higher charge's minimum (x = 0) to the lower's (x = 1). A charge's relaxation energy is its energy at the other's structure above its own minimum. Its phonon energy is from the cell's curvature along Q about that minimum, and its Huang–Rhys factor counts the phonons in its relaxation. A barrier on the curves is the least classical energy at which the two states meet, with the carrier at its band's edge. Tunnelling or a crossing off the line can make a real activation energy far lower, and a repulsive centre's field adds to it. Marcus's is (released − λ)²/4λ, for the mean relaxation energy λ, where the two are within twofold. A capture is inverted if it releases more than the final charge's relaxation energy. Light's energies are vertical ones, between the level and that band's edge. They're given where they lie in the gap and both charges keep the carrier on the defect, and don't show that it glows. A width is at half height, for a Gaussian. It takes one vibration along the line for all those in the cell, and so is narrower than they would give wherever soft and stiff ones both take part. A cross-section is for direct capture by many phonons alone, into one final structure, and is the coefficient over √(3kT/m), with the density-of-states mass. It leaves out capture through excited or hydrogen-like states, other vibrations, Auger capture and light, so a real one can be far larger. The carrier is taken to be in its band, though many oxides trap holes by themselves. A host's atom between the sites, with an empty site beside it, has sometimes just swung aside by about 1 Å, with its bonds whole. A small v is a vacancy.", "notes_with_values_in_HSE06_unless_they_name_another_method": ["Some of these results are doubtful; see the notes after them."], "band_gap_eV": {"HSE06": 3.02, "DD-r²SCAN": 4.08, "HISS": 4.04, "r²SCAN": 1.79}, "level_above_valence_band_eV": {"HSE06": 1.27, "DD-r²SCAN": 2.0, "HISS": 1.85, "r²SCAN": 0.43}, "distance_between_the_minima_u½Å": {"HSE06": 2.94, "DD-r²SCAN": 3.05, "HISS": 3.14, "r²SCAN": 2.08}, "longest_move_of_an_atom_Å": {"HSE06": 0.19, "DD-r²SCAN": 0.19, "HISS": 0.2, "r²SCAN": 0.11}, "part_of_each_relaxation_energy_from_ions_beyond_the_cell_eV": 0.26, "states": [{"charge": -1, "net_spin_μB": 2, "structure_in_HSE06": "One Mg lies on a 5-fold site of Zn, with 5 O at 1.97 to 2.11 Å. A 6-fold site of In is empty, 3.72 Å from the Mg.", "relaxation_is_a_rough_one_from_an_extended_curve_in": "HSE06 and r²SCAN", "relaxation_energy_eV": {"HSE06": 1.03, "DD-r²SCAN": 1.18, "HISS": 1.27, "r²SCAN": 0.47}, "phonon_energy_meV": {"HSE06": 27, "DD-r²SCAN": 28, "HISS": 28, "r²SCAN": 22}, "Huang_Rhys_factor": {"HSE06": 32.0, "DD-r²SCAN": 37.0, "HISS": 40.0, "r²SCAN": 13.0}}, {"charge": -2, "net_spin_μB": 1, "structure_in_HSE06": "One Mg lies on a 5-fold site of Zn, with 5 O at 1.96 to 2.11 Å. A 6-fold site of In is empty, 3.72 Å from the Mg.", "relaxation_energy_eV": {"HSE06": 1.2, "DD-r²SCAN": 1.3, "HISS": 1.38, "r²SCAN": 0.53}, "phonon_energy_meV": {"HSE06": 33, "DD-r²SCAN": 33, "HISS": 33, "r²SCAN": 24}, "Huang_Rhys_factor": {"HSE06": 32.0, "DD-r²SCAN": 35.0, "HISS": 37.0, "r²SCAN": 15.0}}], "electron_capture": {"reaction": "Mg_Zn–v_In(-1) + e⁻ → Mg_Zn–v_In(-2)", "centre": "repulsive", "energy_released_eV": {"HSE06": 1.75, "DD-r²SCAN": 2.08, "HISS": 2.19, "r²SCAN": 1.36}, "barrier_rests_on_an_extended_curve_in": "HSE06, DD-r²SCAN and r²SCAN", "barrier_on_the_curves_eV": {"HSE06": 0.05}, "Marcus's_barrier_eV": {"HSE06": 0.09, "DD-r²SCAN": 0.14, "HISS": 0.14, "r²SCAN": 0.37}, "emitted_light_eV": {"HSE06": 0.55, "DD-r²SCAN": 0.78, "HISS": 0.82, "r²SCAN": 0.83}, "its_width_at_0_K_eV": {"DD-r²SCAN": 0.52, "HISS": 0.53, "r²SCAN": 0.37}, "absorbed_light_that_frees_the_carrier_eV": {"DD-r²SCAN": 3.26, "HISS": 3.46}, "doubts_on_the_cross_section": "The coupling was taken at a minimum beyond the stretch over which the curves follow one orbital, so it may be another orbital's.", "direct_multiphonon_cross_section_at_300_K_cm²": {"HSE06": 3.2e-18, "DD-r²SCAN": 1e-18, "HISS": 8.5e-19, "r²SCAN": 1.3e-20}, "its_range_among_the_hybrids_in_decades": 0.6, "in_HSE06": {"coupling_eV_per_u½Å": 0.03, "coupling_taken_at": "Mg_Zn–v_In(-1)", "Sommerfeld_factor_at_300_K": 0.041, "coefficient_at_300_K_cm³_per_s": 7.6e-11, "cross_section_cm²": {"150 K": 6.3e-19, "450 K": 7e-18}, "its_activation_energy_near_300_K_eV": 0.06}}, "hole_capture": {"reaction": "Mg_Zn–v_In(-2) + h⁺ → Mg_Zn–v_In(-1)", "centre": "attractive", "energy_released_eV": {"HSE06": 1.27, "DD-r²SCAN": 2.0, "HISS": 1.85, "r²SCAN": 0.43}, "barrier_rests_on_an_extended_curve_in": "HSE06, DD-r²SCAN, HISS and r²SCAN", "barrier_on_the_curves_eV": {"HSE06": 0.02, "HISS": 0.08, "r²SCAN": 0.0}, "Marcus's_barrier_eV": {"HSE06": 0.01, "DD-r²SCAN": 0.12, "HISS": 0.05, "r²SCAN": 0.0}, "emitted_light_eV": {"DD-r²SCAN": 0.83, "HISS": 0.58}, "its_width_at_0_K_eV": {"DD-r²SCAN": 0.48}, "absorbed_light_that_frees_the_carrier_eV": {"HSE06": 2.47, "DD-r²SCAN": 3.3, "HISS": 3.23, "r²SCAN": 0.96}, "doubts_on_the_cross_section": "The coupling was taken at a minimum beyond the stretch over which the curves follow one orbital, so it may be another orbital's. A value over 2.1e-14 cm² passes what s-wave scattering allows at 300 K, so it only shows that the capture is very fast.", "direct_multiphonon_cross_section_at_300_K_cm²": {"HSE06": 1.7e-13, "DD-r²SCAN": 2.6e-15, "HISS": 3.3e-14, "r²SCAN": 1.7e-13}, "its_range_among_the_hybrids_in_decades": 1.8, "in_HSE06": {"coupling_eV_per_u½Å": 0.014, "coupling_taken_at": "Mg_Zn–v_In(-1)", "Sommerfeld_factor_at_300_K": 35.0, "coefficient_at_300_K_cm³_per_s": 1.4e-06, "cross_section_cm²": {"150 K": 3.2e-13, "450 K": 1.1e-13}, "its_activation_energy_near_300_K_eV": -0.02}}, "agreement_between_methods": {"the_level_lies": {"in the gap's lower half": "HSE06, DD-r²SCAN, HISS and r²SCAN"}, "the_lower_barrier_on_the_curves_is": {"neither, within 0.05 eV or both too high": "HSE06 and HISS", "the electron's": "DD-r²SCAN", "the hole's": "r²SCAN"}, "the_electron's_capture_is": {"inverted": "HSE06, DD-r²SCAN, HISS and r²SCAN"}, "the_hole's_capture_is": {"inverted": "HSE06, DD-r²SCAN and HISS", "not inverted": "r²SCAN"}, "range_of_λ_among_the_hybrids_as_percent_of_its_mean": 17}, "atoms_in_HSE06": {"orbital_that_takes_the_carrier": "By Löwdin's projections at x = 0.5 and one k-point, which can make like atoms differ, it has 80% on O6 (mostly p), and 2% on the half of the atoms that is furthest from the defect.", "bonds_and_near_distances_that_change_most_Å_from_-1_to_-2": ["Zn1–O13 2.206 → 2.404", "In2–O6 2.228 → 2.054", "In1–O6 2.225 → 2.052", "Zn1–O6 2.019 → 1.884", "O10–O8 3.619 → 3.713", "O9–O6 3.644 → 3.723", "O10–O9 4.842 → 4.918", "Ga2–O11 2.160 → 2.087", "Ga1–O12 2.159 → 2.090"], "shortest_distances_between_a_vacancy's_neighbours_Å": ["O–O 3.11 → 3.14 (2.86 in the perfect crystal)", "O–O 3.12 → 3.15 (2.86 in the perfect crystal)", "O–O 3.15 → 3.15 (2.86 in the perfect crystal)", "O–O 3.16 → 3.16 (2.86 in the perfect crystal)", "O–O 3.20 → 3.24 (2.95 in the perfect crystal)", "O–O 3.20 → 3.25 (2.95 in the perfect crystal)"], "columns": "atom | place at x = 0, in Å from the defect's middle | move to x = 1, in Å | moments at x = 0 and 1, in μB | Bader charges likewise", "nearest_atoms": ["Mg1 | 0.81 0.47 1.60 | 0.00 -0.01 0.00 | 0.01 0.01 | 1.74 1.74", "O1 | 2.55 -0.42 1.80 | 0.01 0.00 0.00 | 0.01 0.01 | -1.42 -1.42", "O2 | -0.89 -0.51 1.66 | 0.00 0.00 0.01 | 0.01 0.01 | -1.42 -1.42", "O3 | 0.91 2.43 1.80 | 0.01 -0.01 -0.01 | 0.01 0.01 | -1.42 -1.42", "O4 | 1.01 0.58 -0.42 | 0.00 -0.01 0.00 | 0.88 0.88 | -0.79 -0.79", "O5 | 0.92 0.53 3.71 | 0.00 0.00 0.00 | 0.00 0.00 | -1.40 -1.40", "O6 | -2.62 -1.51 -2.74 | -0.06 -0.03 0.04 | 0.87 0.00 | -0.73 -1.29", "O7 | -0.79 1.63 -2.78 | 0.01 0.01 0.00 | 0.01 0.01 | -1.31 -1.31", "O8 | -0.85 -2.58 -0.42 | 0.01 -0.05 0.03 | 0.01 0.00 | -1.31 -1.32", "O9 | 1.02 -1.50 -2.79 | 0.02 0.00 -0.01 | 0.01 0.01 | -1.31 -1.32", "O10 | -2.66 0.56 -0.41 | -0.04 0.03 0.03 | 0.01 0.00 | -1.31 -1.32", "In1 | -2.44 -3.36 -1.52 | 0.00 0.10 -0.09 | 0.01 0.00 | 1.98 1.97", "In2 | -4.13 -0.44 -1.51 | 0.08 -0.05 -0.09 | 0.01 0.00 | 1.98 1.98", "Zn1 | -2.43 -1.41 -4.75 | -0.03 -0.02 0.18 | 0.02 0.00 | 1.36 1.35", "O11 | -4.18 -0.52 -5.01 | -0.03 0.01 -0.04 | 0.01 0.00 | -1.33 -1.34", "O12 | -2.53 -3.36 -5.01 | 0.00 -0.02 -0.04 | 0.01 0.00 | -1.33 -1.34", "O13 | -2.55 -1.47 -6.95 | -0.01 -0.01 -0.02 | 0.00 0.00 | -1.34 -1.35", "Ga1 | -2.53 -3.37 -7.17 | 0.00 0.00 0.03 | 0.00 0.00 | 1.99 1.99", "Ga2 | -4.18 -0.50 -7.17 | 0.00 0.00 0.03 | 0.00 0.00 | 1.99 1.99"]}, "curves_in_HSE06": {"columns": "x | Q in u½Å | the cell's energy in eV above its own minimum, of Mg_Zn–v_In(-1) | of Mg_Zn–v_In(-2). Brackets mark a point that the curve leaves out, as one charge's electrons are changing their state there or before it, and a dash one that wasn't obtained.", "points": ["-1.90 | -5.59 | 2.607 | –", "-1.39 | -4.08 | 1.397 | –", "-0.90 | -2.64 | 0.592 | –", "-0.42 | -1.25 | 0.136 | (1.176)", "0.00 | 0.00 | 0.000 | (0.937)", "0.25 | 0.74 | 0.048 | 0.556", "0.50 | 1.47 | 0.194 | 0.256", "0.75 | 2.21 | 0.432 | 0.066", "1.00 | 2.94 | (0.717) | 0.000", "1.37 | 4.02 | (1.055) | 0.156", "1.71 | 5.04 | – | 0.620", "2.05 | 6.03 | – | 1.422", "2.38 | 7.02 | – | 2.626"]}, "host_crystal": {"primitive_cell_Å": ["6.6346 0.0248 0.0275", "-1.6479 2.8543 0.0000", "1.6985 0.9806 8.6074"], "supercell_matrix": [[-2, -3, 1], [0, 3, -1], [-1, -3, -1]], "nearest_image_Å": 13.2, "means_over_directions_in_r²SCAN": {"optical_permittivity": 4.05, "static_permittivity": 11.9, "mean_longitudinal_optical_phonon_meV": 70}, "masses_of_one_band_and_valley_in_HSE06": {"electron": {"density_of_states": 0.25, "harmonic_mean": 0.25}, "hole": {"density_of_states": 2.1, "harmonic_mean": 1.7}}}, "notes_on_the_results": {"notes_with_values_in_HSE06_unless_they_name_another_method": ["The search for starts, in HSE06 or r²SCAN, met a state well under its own lowest Mg_Zn–v_In(-1), at this charge or another, in which the host had rearranged further or another defect had formed. That state wasn't taken as a start.", "The search for starts, in HSE06 or r²SCAN, met a state well under its own lowest Mg_Zn–v_In(-2), at this charge or another, in which the host had rearranged further or another defect had formed. That state wasn't taken as a start.", "When the lowest Mg_Zn–v_In(-1) was given an electron, it relaxed to a state 0.08 eV above the lowest Mg_Zn–v_In(-2).", "In HSE06 the carrier changes its orbital on the defect between the minima. The curves keep to one orbital, so barriers beyond that change are less sure.", "In r²SCAN the curves leave out one or more points at or between the minima, from where the energy or slope breaks from their trend, so barriers beyond that are less sure."]}, "run_times": ["HSE06 relaxation and search for lower electronic states in our DFT code, 4 runs (167 atoms): 28 to 52 s each on one H100.", "HSE06 in our DFT code: both charges' relaxations, the points of both curves, and the searches for lower electronic states (167 atoms): 313 s on one H100.", "HSE06 relaxation of the perfect supercell, and band edges in the primitive cell, in our DFT code (168 atoms): 20 s on one H200.", "HSE06 electron–phonon couplings with the band edges in our DFT code (167 atoms): 225 s on one H100.", "DD-r²SCAN in our DFT code: both charges' relaxations, the points of both curves, and the searches for lower electronic states (167 atoms): 344 s on one H100.", "DD-r²SCAN relaxation of the perfect supercell, and band edges in the primitive cell, in our DFT code (168 atoms): 27 s on one H200.", "HISS in our DFT code: both charges' relaxations, the points of both curves, and the searches for lower electronic states (167 atoms): 378 s on one H100.", "HISS relaxation of the perfect supercell, and band edges in the primitive cell, in our DFT code (168 atoms): 41 s on one H200.", "r²SCAN in our DFT code: both charges' relaxations, the points of both curves, and the searches for lower electronic states (167 atoms): 1,505 s on 32 vCPUs (AMD EPYC 9755).", "r²SCAN relaxation of the perfect supercell, and band edges in the primitive cell, in our DFT code (168 atoms): 18 s on 32 vCPUs (AMD EPYC)."]}